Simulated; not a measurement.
{"material": "amorphous As₃₂Ge₃₂Te₃₆", "family": "selector and phase-change alloys", "design": {"base": "Te", "second": "Ge", "second_percent": 32, "third": "As", "third_percent": 32, "fourth": null, "fourth_percent": 0}, "nominal_atomic_percent": {"As": 32.0, "Ge": 32.0, "Te": 36.0}, "method": "One cell of this glass, which learned potentials quenched from the melt and DFT then relaxed. One cell's values scatter about the glass's. The melts were cooled under a load, which was chosen to bring six trial glasses near their measured densities. So fast a quench leaves more disorder than a real glass has, and the composition may really crystallise or unmix. VASP then calculated the cells in r²SCAN+rVV10 at one k-point, without spin. A cell counts as relaxed if no force is over 0.15 eV/Å. A learned potential proposes how the ions follow a strain or a field, and directions in which it slides are pinned. That can leave one cell's modulus a fifth too high. The moduli are Voigt's averages, an upper bound. Neighbours are counted within 0.4 Å of the sum of their covalent radii but not across four-membered rings, and their means are over the atoms. The mean bond length averages each kind of bond's median. The formation energy is from the elements' crystals and molecules, whose runs had their own cutoff and k-meshes, with no correction. The electrons' responses are plain r²SCAN's. The spectrum is of independent electrons on a finer mesh, with the empty bands raised by HSE06's shift. Tauc's line is fitted where α is 100,000 to 400,000 per cm. The index is at 1550 nm, from that spectrum alone. The index leaves out the defects' absorption, below the Tauc gap or under 0.25 eV in r²SCAN. A nearly gapless cell's index can be a fifth from the others'.", "check_against_measurements": {"summary": "Against measurements on chalcogenide films and glasses, this method's mean error, and its root-mean-square error in a change, were: density 3% low and 4% (32 cases, and 1 with no value); Young's modulus 14% low and 20% (32 cases); index 7% high and 11% (18 cases); dielectric constant κ 4% high and 24% (8 cases, and 2 with no value); Tauc gap 22% low and 29% (27 cases). Over amorphous materials of all sorts, they were 1% high and 2% for 50 bond lengths, and 1% high and 13% for 53 coordination numbers. Between like materials the Tauc gap did no better than predicting no change. There were too few cases to judge dielectric constant κ. No formation energy or thermal conductivity was compared.", "properties": {"density": {"bar": "met", "least_change_taken_as_resolved": "10%"}, "Young's modulus": {"bar": "missed, with an error in a change of 20%, against a bar of 13% and 44% for predicting no change", "least_change_taken_as_resolved": "22%"}, "refractive index": {"bar": "missed, with an error in a change of 11%, against a bar of 3.5% and 22% for predicting no change", "least_change_taken_as_resolved": "13%"}, "mean bond length": {"bar": "missed, with an error in a change of 2.7% among films, against a bar of 2% and 22% for predicting no change", "least_change_taken_as_resolved": "4%"}, "mean coordination number": {"bar": "missed, with an error in a change of 13% (15% among films), against a bar of 10% and 69% for predicting no change", "least_change_taken_as_resolved": "17%"}}, "failed": {"Tauc gap, between like materials": "an error in a change of 29%, against a bar of 9% and 24% for predicting no change"}}, "doubts": ["Its gap in r²SCAN is under 0.25 eV on the spectrum's finer mesh, and defect levels often inflate such a cell's ε∞, which here is 16.6."], "atoms_in_the_cell": {"As": 32, "Ge": 32, "Te": 36}, "density_g_per_cm3": 5.305, "youngs_modulus_gpa": 31.897, "mean_coordination": 2.98, "mean_bond_length_angstrom": 2.599, "formation_energy_ev_per_atom": 0.091, "static_dielectric_constant": 23.413, "refractive_index": 4.546, "tauc_gap_ev": 0.444, "bulk_modulus_gpa": 22.473, "shear_modulus_gpa": 12.623, "electronic_dielectric_constant": 16.588, "hse06_gap_between_levels_at_gamma_ev": 0.622, "failures": [], "structure_from_the_learned_potential": {"cubic_cell_side_angstrom": 14.252, "positions_angstrom": {"As": [[7.429, 0.22, 7.659], [13.029, 7.488, 10.822], [2.267, 8.861, 0.667], [5.715, 8.503, 8.34], [7.601, 6.601, 11.257], [0.438, 6.344, 12.316], [5.22, 10.063, 2.238], [8.777, 13.618, 9.548], [13.515, 10.071, 12.526], [8.861, 9.13, 14.023], [13.884, 3.973, 8.917], [4.163, 11.727, 13.539], [10.813, 10.682, 14.234], [8.381, 4.207, 11.053], [12.578, 12.689, 9.512], [11.328, 5.794, 10.359], [4.605, 9.33, 14.193], [5.609, 6.517, 9.827], [6.05, 3.293, 11.009], [12.596, 7.025, 6.979], [4.683, 5.962, 2.064], [0.163, 14.114, 8.667], [12.513, 8.917, 0.27], [5.271, 12.436, 1.406], [13.62, 14.026, 13.496], [13.945, 11.721, 0.089], [11.542, 2.007, 10.662], [7.565, 12.691, 0.577], [6.863, 6.625, 5.937], [2.101, 7.199, 9.245], [2.742, 9.119, 10.742], [11.808, 4.987, 8.085]], "Ge": [[10.082, 3.724, 1.663], [1.692, 3.708, 1.506], [4.814, 10.476, 9.566], [0.252, 2.363, 3.214], [11.613, 0.125, 0.854], [11.684, 5.242, 2.799], [8.936, 1.632, 12.894], [2.839, 5.895, 11.552], [2.07, 11.322, 0.557], [6.369, 5.154, 7.877], [12.082, 14.052, 11.571], [13.242, 3.587, 11.765], [8.426, 11.821, 2.683], [6.013, 1.803, 8.985], [8.345, 11.147, 9.641], [7.922, 0.905, 0.911], [0.801, 7.256, 3.588], [6.395, 4.246, 2.475], [5.858, 12.561, 8.147], [2.827, 11.048, 7.691], [10.69, 13.331, 8.09], [14.13, 5.822, 5.48], [9.475, 7.41, 9.846], [13.86, 13.791, 6.117], [5.891, 1.777, 2.105], [3.192, 14.214, 3.445], [12.902, 1.752, 8.66], [14.078, 7.993, 8.661], [13.597, 10.441, 8.349], [8.383, 10.166, 7.298], [8.034, 12.952, 4.94], [1.24, 8.619, 12.716]], "Te": [[10.629, 7.403, 3.717], [10.637, 7.185, 13.804], [7.996, 4.618, 4.612], [12.612, 3.706, 4.743], [6.66, 10.47, 11.464], [0.597, 11.115, 6.072], [12.935, 8.926, 4.025], [9.139, 7.551, 7.101], [9.811, 13.299, 12.632], [5.689, 0.429, 4.37], [2.706, 3.449, 10.559], [6.4, 10.916, 5.728], [3.426, 1.279, 1.16], [1.111, 1.988, 12.347], [1.392, 11.274, 10.013], [9.404, 1.569, 3.063], [8.6, 3.908, 8.441], [13.889, 5.89, 1.558], [6.051, 1.149, 12.496], [10.984, 11.676, 2.384], [4.273, 4.871, 13.961], [10.488, 11.418, 6.253], [1.707, 1.362, 5.25], [3.049, 4.619, 3.667], [1.449, 4.537, 7.13], [3.57, 13.608, 7.368], [7.803, 9.216, 2.292], [8.0, 4.7, 0.43], [2.431, 11.689, 3.135], [10.478, 9.811, 10.434], [3.566, 7.707, 7.095], [4.796, 3.232, 7.166], [13.491, 0.04, 2.833], [11.599, 2.722, 14.047], [11.164, 1.227, 6.706], [4.409, 14.252, 10.176]]}}, "structure_relaxed_by_dft": {"cubic_cell_side_angstrom": 14.287, "positions_angstrom": {"As": [[7.432, 0.29, 7.663], [12.945, 7.563, 10.699], [2.202, 8.836, 0.597], [5.7, 8.605, 8.46], [7.631, 6.689, 11.239], [0.201, 6.283, 12.176], [5.176, 9.906, 2.135], [8.802, 13.751, 9.545], [13.48, 10.002, 12.471], [8.919, 9.14, 14.094], [13.884, 3.972, 8.923], [4.113, 11.767, 13.523], [10.885, 10.739, 0.038], [8.37, 4.257, 11.079], [12.53, 12.648, 9.496], [11.266, 5.828, 10.275], [4.515, 9.312, 14.079], [5.622, 6.567, 9.835], [6.049, 3.374, 11.045], [12.533, 6.988, 6.932], [4.912, 5.935, 2.613], [0.065, 14.083, 8.628], [12.572, 8.935, 0.265], [5.221, 12.333, 1.425], [13.957, 13.984, 13.047], [13.884, 11.773, 14.194], [11.492, 1.974, 10.659], [7.578, 12.581, 0.652], [6.873, 6.504, 5.833], [2.058, 7.194, 9.222], [2.691, 9.066, 10.764], [11.78, 4.946, 8.04]], "Ge": [[10.205, 3.772, 1.523], [1.884, 3.965, 1.557], [4.784, 10.537, 9.81], [0.323, 2.48, 3.243], [12.091, 0.27, 0.482], [11.748, 5.434, 2.698], [8.854, 1.529, 13.0], [2.54, 5.743, 11.329], [1.962, 11.307, 0.424], [6.34, 5.191, 7.877], [12.044, 14.044, 11.491], [13.001, 3.716, 11.765], [8.434, 11.727, 2.756], [6.016, 1.776, 9.098], [8.272, 11.252, 9.704], [7.978, 0.758, 1.015], [0.947, 7.314, 3.807], [6.556, 4.108, 2.66], [5.908, 12.607, 8.188], [2.984, 11.072, 7.781], [10.676, 13.349, 8.045], [14.126, 5.789, 5.494], [9.442, 7.435, 9.703], [13.785, 13.626, 6.1], [5.953, 1.671, 2.222], [3.075, 14.158, 3.478], [12.894, 1.75, 8.66], [14.061, 7.985, 8.557], [13.663, 10.438, 8.171], [8.189, 10.165, 7.345], [8.05, 12.924, 4.96], [1.162, 8.51, 12.684]], "Te": [[10.847, 7.746, 3.539], [10.649, 7.202, 13.823], [8.172, 4.403, 4.768], [12.53, 3.799, 4.654], [6.759, 10.349, 11.614], [0.885, 11.143, 6.029], [13.21, 9.12, 4.225], [9.081, 7.621, 6.93], [9.772, 13.284, 12.642], [5.577, 0.321, 4.469], [2.564, 3.217, 10.414], [6.235, 11.056, 5.749], [3.467, 1.227, 1.235], [1.097, 2.662, 12.675], [1.332, 11.225, 9.983], [9.68, 1.566, 2.958], [8.561, 3.93, 8.481], [14.134, 6.106, 1.682], [6.12, 1.316, 12.677], [10.98, 11.632, 2.495], [4.156, 5.427, 0.157], [10.345, 11.411, 6.255], [1.539, 1.154, 5.338], [3.106, 4.55, 3.949], [1.391, 4.424, 7.078], [3.533, 13.717, 7.663], [7.784, 9.112, 2.298], [7.96, 4.632, 0.438], [2.349, 11.632, 3.017], [10.467, 9.828, 10.247], [3.608, 7.725, 7.145], [4.738, 3.206, 7.292], [13.795, 0.095, 2.586], [12.289, 3.005, 0.08], [11.123, 1.27, 6.718], [4.525, 14.256, 10.411]]}}, "run_times": ["melt and quench on a learned NEP in LAMMPS, and an anneal on PET-MAD-S 1.6, 6 runs (100 atoms): 727 to 826 s each on 4 vCPUs (Intel Xeon).", "r²SCAN+rVV10 relaxation in VASP, 6 runs (100 atoms): 860 to 2,085 s each on 16 vCPUs (AMD EPYC).", "r²SCAN response to a field in VASP, 4 runs (100 atoms): 1,887 to 5,105 s each on 16 vCPUs (AMD EPYC).", "r²SCAN+rVV10 force constants in VASP, 4 runs (100 atoms): 487 to 1,047 s each on 16 vCPUs (AMD EPYC).", "r²SCAN+rVV10 elastic constants in VASP, 6 runs (100 atoms): 668 to 1,158 s each on 16 vCPUs (AMD EPYC).", "HSE06 levels in VASP, 4 runs (100 atoms): 201 to 338 s each on 16 vCPUs (AMD EPYC).", "r²SCAN optical spectrum in VASP, 4 runs (100 atoms): 419 to 631 s each on 16 vCPUs (AMD EPYC)."]}